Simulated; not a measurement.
{"series": "Responses to fields and strains: Al0.67Sc0.33N with 4 X on cation sites and 4 Si on cation sites, in a cell of 48 formula units, stress-free", "what_changes": "the element X", "about": "These values are gathered from the members' own records, and the series may have further members that aren't given here. A pair of members is compared in the methods that have both. The methods disagree on it if two put it in opposite orders, each by more than any stated margin, and it's otherwise too close to tell if one is within that margin. Signs are counted likewise. A percentage is null where the mean size is within the margin. Agreement between methods doesn't show that they're right.", "quantities": [{"quantity": "the wurtzite phase's static permittivity along c", "methods_and_checks": ["DFT, for one domain at 0 K, from structures that the learned potential PET-MAD proposed. Each functional has its own relaxations. Against measurements, the static permittivity of stress-free cells in r²SCAN+rVV10 had errors of −35 to +15% (9 values) in AlN and its alloys."], "members": [{"member": "Mg", "r²SCAN+rVV10": 13.38, "r²SCAN": 13.28, "PBEsol": 14.51, "LDA": 14.56, "HSE06": 13.17}, {"member": "Ca", "r²SCAN+rVV10": 13.6, "r²SCAN": 13.51, "PBEsol": 15.06, "LDA": 15.09, "HSE06": 13.36}, {"member": "Zn", "r²SCAN+rVV10": 13.83, "r²SCAN": 13.75, "PBEsol": 14.97, "LDA": 14.9, "HSE06": 13.57}], "agreement": {"margin": 0.05, "all methods": {"on_each_member's_sign": {"agree": 3, "disagree": 0}, "on_each_pair's_order": {"agree": 2, "disagree": 1}}, "r²SCAN against r²SCAN+rVV10": {"on_each_member's_sign": {"agree": 3, "disagree": 0}, "on_each_pair's_order": {"agree": 3, "disagree": 0}, "mean_difference": -0.09, "mean_absolute_difference_as_percent_of_the_mean_size": 0.7, "mean_absolute_difference_in_changes_between_members_as_percent_of_their_mean_size": 4.4}, "PBEsol against r²SCAN+rVV10": {"on_each_member's_sign": {"agree": 3, "disagree": 0}, "on_each_pair's_order": {"agree": 2, "disagree": 1}, "mean_difference": 1.24, "mean_absolute_difference_as_percent_of_the_mean_size": 9.1, "mean_absolute_difference_in_changes_between_members_as_percent_of_their_mean_size": 73.3}, "LDA against r²SCAN+rVV10": {"on_each_member's_sign": {"agree": 3, "disagree": 0}, "on_each_pair's_order": {"agree": 2, "disagree": 1}, "mean_difference": 1.25, "mean_absolute_difference_as_percent_of_the_mean_size": 9.2, "mean_absolute_difference_in_changes_between_members_as_percent_of_their_mean_size": 93.3}, "HSE06 against r²SCAN+rVV10": {"on_each_member's_sign": {"agree": 3, "disagree": 0}, "on_each_pair's_order": {"agree": 3, "disagree": 0}, "mean_difference": -0.237, "mean_absolute_difference_as_percent_of_the_mean_size": 1.7, "mean_absolute_difference_in_changes_between_members_as_percent_of_their_mean_size": 11.1}}}, {"quantity": "the wurtzite phase's e33, in C/m²", "methods_and_checks": ["DFT, for one domain at 0 K, from structures that the learned potential PET-MAD proposed. Each functional has its own relaxations. Against measurements, the constants e of stress-free cells in r²SCAN+rVV10 had errors of −13 to +24% (14 values) in AlN and its alloys."], "members": [{"member": "Mg", "r²SCAN+rVV10": 2.62, "r²SCAN": 2.47, "PBEsol": 2.83, "LDA": 3.1, "HSE06": 2.59}, {"member": "Ca", "r²SCAN+rVV10": 2.43, "r²SCAN": 2.28, "PBEsol": 2.8, "LDA": 2.94, "HSE06": 2.38}, {"member": "Zn", "r²SCAN+rVV10": 2.51, "r²SCAN": 2.37, "PBEsol": 2.69, "LDA": 2.91, "HSE06": 2.48}], "agreement": {"margin": 0.015, "all methods": {"on_each_member's_sign": {"agree": 3, "disagree": 0}, "on_each_pair's_order": {"agree": 2, "disagree": 1}}, "r²SCAN against r²SCAN+rVV10": {"on_each_member's_sign": {"agree": 3, "disagree": 0}, "on_each_pair's_order": {"agree": 3, "disagree": 0}, "mean_difference": -0.147, "mean_absolute_difference_as_percent_of_the_mean_size": 5.8, "mean_absolute_difference_in_changes_between_members_as_percent_of_their_mean_size": 5.3}, "PBEsol against r²SCAN+rVV10": {"on_each_member's_sign": {"agree": 3, "disagree": 0}, "on_each_pair's_order": {"agree": 2, "disagree": 1}, "mean_difference": 0.253, "mean_absolute_difference_as_percent_of_the_mean_size": 10.1, "mean_absolute_difference_in_changes_between_members_as_percent_of_their_mean_size": 100.0}, "LDA against r²SCAN+rVV10": {"on_each_member's_sign": {"agree": 3, "disagree": 0}, "on_each_pair's_order": {"agree": 2, "disagree": 1}, "mean_difference": 0.463, "mean_absolute_difference_as_percent_of_the_mean_size": 18.4, "mean_absolute_difference_in_changes_between_members_as_percent_of_their_mean_size": 57.9}, "HSE06 against r²SCAN+rVV10": {"on_each_member's_sign": {"agree": 3, "disagree": 0}, "on_each_pair's_order": {"agree": 3, "disagree": 0}, "mean_difference": -0.0367, "mean_absolute_difference_as_percent_of_the_mean_size": 1.5, "mean_absolute_difference_in_changes_between_members_as_percent_of_their_mean_size": 10.5}}}, {"quantity": "the wurtzite phase's d33 with its plane clamped, in pm/V", "methods_and_checks": ["DFT, for one domain at 0 K, from structures that the learned potential PET-MAD proposed. Each functional has its own relaxations. Against measurements, the constants d of stress-free cells in r²SCAN+rVV10 had errors of −22 to +28% (9 values) in AlN and its alloys."], "members": [{"member": "Mg", "r²SCAN+rVV10": 13.76, "r²SCAN": 12.54, "PBEsol": 17.06, "LDA": 19.17, "HSE06": 13.48}, {"member": "Ca", "r²SCAN+rVV10": 12.68, "r²SCAN": 11.54, "PBEsol": 17.4, "LDA": 17.62, "HSE06": 12.3}, {"member": "Zn", "r²SCAN+rVV10": 12.11, "r²SCAN": 11.15, "PBEsol": 14.59, "LDA": 15.75, "HSE06": 11.97}], "agreement": {"margin": 0.05, "all methods": {"on_each_member's_sign": {"agree": 3, "disagree": 0}, "on_each_pair's_order": {"agree": 2, "disagree": 1}}, "r²SCAN against r²SCAN+rVV10": {"on_each_member's_sign": {"agree": 3, "disagree": 0}, "on_each_pair's_order": {"agree": 3, "disagree": 0}, "mean_difference": -1.11, "mean_absolute_difference_as_percent_of_the_mean_size": 8.6, "mean_absolute_difference_in_changes_between_members_as_percent_of_their_mean_size": 15.8}, "PBEsol against r²SCAN+rVV10": {"on_each_member's_sign": {"agree": 3, "disagree": 0}, "on_each_pair's_order": {"agree": 2, "disagree": 1}, "mean_difference": 3.5, "mean_absolute_difference_as_percent_of_the_mean_size": 27.2, "mean_absolute_difference_in_changes_between_members_as_percent_of_their_mean_size": 135.8}, "LDA against r²SCAN+rVV10": {"on_each_member's_sign": {"agree": 3, "disagree": 0}, "on_each_pair's_order": {"agree": 3, "disagree": 0}, "mean_difference": 4.66, "mean_absolute_difference_as_percent_of_the_mean_size": 36.3, "mean_absolute_difference_in_changes_between_members_as_percent_of_their_mean_size": 107.3}, "HSE06 against r²SCAN+rVV10": {"on_each_member's_sign": {"agree": 3, "disagree": 0}, "on_each_pair's_order": {"agree": 3, "disagree": 0}, "mean_difference": -0.267, "mean_absolute_difference_as_percent_of_the_mean_size": 2.1, "mean_absolute_difference_in_changes_between_members_as_percent_of_their_mean_size": 14.5}}}, {"quantity": "the wurtzite phase's thickness coupling kt², in %", "methods_and_checks": ["DFT, for one domain at 0 K, from structures that the learned potential PET-MAD proposed. Each functional has its own relaxations. Against measurements, the coupling of stress-free cells in r²SCAN+rVV10 had errors of −4 to +94% (7 values) in AlN and its alloys."], "members": [{"member": "Mg", "r²SCAN+rVV10": 23.3, "r²SCAN": 20.8, "PBEsol": 27.3, "LDA": 31.5, "HSE06": 23.0}, {"member": "Ca", "r²SCAN+rVV10": 20.4, "r²SCAN": 18.0, "PBEsol": 26.7, "LDA": 28.0, "HSE06": 19.8}, {"member": "Zn", "r²SCAN+rVV10": 19.9, "r²SCAN": 17.8, "PBEsol": 22.9, "LDA": 25.8, "HSE06": 19.8}], "agreement": {"margin": 0.15, "all methods": {"on_each_member's_sign": {"agree": 3, "disagree": 0}, "on_each_pair's_order": {"agree": 2, "disagree": 0, "too_close_to_tell": 1}}, "r²SCAN against r²SCAN+rVV10": {"on_each_member's_sign": {"agree": 3, "disagree": 0}, "on_each_pair's_order": {"agree": 3, "disagree": 0}, "mean_difference": -2.33, "mean_absolute_difference_as_percent_of_the_mean_size": 11.0, "mean_absolute_difference_in_changes_between_members_as_percent_of_their_mean_size": 11.8}, "PBEsol against r²SCAN+rVV10": {"on_each_member's_sign": {"agree": 3, "disagree": 0}, "on_each_pair's_order": {"agree": 3, "disagree": 0}, "mean_difference": 4.43, "mean_absolute_difference_as_percent_of_the_mean_size": 20.9, "mean_absolute_difference_in_changes_between_members_as_percent_of_their_mean_size": 97.1}, "LDA against r²SCAN+rVV10": {"on_each_member's_sign": {"agree": 3, "disagree": 0}, "on_each_pair's_order": {"agree": 3, "disagree": 0}, "mean_difference": 7.23, "mean_absolute_difference_as_percent_of_the_mean_size": 34.1, "mean_absolute_difference_in_changes_between_members_as_percent_of_their_mean_size": 67.6}, "HSE06 against r²SCAN+rVV10": {"on_each_member's_sign": {"agree": 3, "disagree": 0}, "on_each_pair's_order": {"agree": 2, "disagree": 0, "too_close_to_tell": 1}, "mean_difference": -0.333, "mean_absolute_difference_as_percent_of_the_mean_size": 1.6, "mean_absolute_difference_in_changes_between_members_as_percent_of_their_mean_size": 14.7}}}, {"quantity": "the wurtzite phase's C33, in GPa", "methods_and_checks": ["DFT, for one domain at 0 K, from structures that the learned potential PET-MAD proposed. Each functional has its own relaxations. Against measurements, the stiffness of stress-free cells in r²SCAN+rVV10 had errors of −16 to +14% (19 values) in AlN and its alloys."], "members": [{"member": "Mg", "r²SCAN+rVV10": 190.0, "r²SCAN": 197.0, "PBEsol": 166.0, "LDA": 162.0, "HSE06": 192.0}, {"member": "Ca", "r²SCAN+rVV10": 192.0, "r²SCAN": 198.0, "PBEsol": 161.0, "LDA": 167.0, "HSE06": 193.0}, {"member": "Zn", "r²SCAN+rVV10": 207.0, "r²SCAN": 212.0, "PBEsol": 185.0, "LDA": 185.0, "HSE06": 207.0}], "agreement": {"margin": 1.5, "all methods": {"on_each_member's_sign": {"agree": 3, "disagree": 0}, "on_each_pair's_order": {"agree": 2, "disagree": 1}}, "r²SCAN against r²SCAN+rVV10": {"on_each_member's_sign": {"agree": 3, "disagree": 0}, "on_each_pair's_order": {"agree": 2, "disagree": 0, "too_close_to_tell": 1}, "mean_difference": 6.0, "mean_absolute_difference_as_percent_of_the_mean_size": 3.1, "mean_absolute_difference_in_changes_between_members_as_percent_of_their_mean_size": 11.8}, "PBEsol against r²SCAN+rVV10": {"on_each_member's_sign": {"agree": 3, "disagree": 0}, "on_each_pair's_order": {"agree": 2, "disagree": 1}, "mean_difference": -25.7, "mean_absolute_difference_as_percent_of_the_mean_size": 13.1, "mean_absolute_difference_in_changes_between_members_as_percent_of_their_mean_size": 52.9}, "LDA against r²SCAN+rVV10": {"on_each_member's_sign": {"agree": 3, "disagree": 0}, "on_each_pair's_order": {"agree": 3, "disagree": 0}, "mean_difference": -25.0, "mean_absolute_difference_as_percent_of_the_mean_size": 12.7, "mean_absolute_difference_in_changes_between_members_as_percent_of_their_mean_size": 35.3}, "HSE06 against r²SCAN+rVV10": {"on_each_member's_sign": {"agree": 3, "disagree": 0}, "on_each_pair's_order": {"agree": 2, "disagree": 0, "too_close_to_tell": 1}, "mean_difference": 1.0, "mean_absolute_difference_as_percent_of_the_mean_size": 0.5, "mean_absolute_difference_in_changes_between_members_as_percent_of_their_mean_size": 11.8}}}]}